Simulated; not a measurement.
{"formula": "Co4AlGe3", "space_group": "R3", "property": "magnetic ground state among collinear orders", "method": {"name": "r²SCAN", "program": "dft", "known_error": "On metals of V to Ni other than oxides and halides in our tests, it told rightly whether a magnet has a net moment or is an antiferromagnet in 82 of 96, made strong magnets' net moments 14% too large on average, and gave moments to 13 of 22 that have no magnetic order. Its competing phases and elements may have used one too. Put on one zero, their energies agreed within 0.13 meV per atom in nine of ten, but about one magnetic run in fifty ended in another state."}, "notes": ["The moments are spins alone, and a site's is that within a sphere whose radius is about 0.4 of its atom's shortest bond.", "A label such as Co1 counts that element's sites, in the structure's order.", "The polarisation is averaged over about 0.1 eV.", "r²SCAN puts the magnetic metals Cr, Fe and Co too low in energy beside many of their compounds, so one that has been made can seem unstable, most of all where that element is among its competing phases.", "In our tests r²SCAN made most magnetic metals' net moments too large, a few by over half. A weak moment can be several times too large, and even a large one may not be real."], "caution": "Some of these results are doubtful; see the notes after them.", "structure": {"cell": {"a": 6.46, "c": 8.062}, "sites": [["Co", "3a", 0, 0, 0], ["Co", "9b", 0.0146, 0.2581, 0.477], ["Al", "3a", 0, 0, 0.7009], ["Ge", "9b", 0.0985, 0.7114, 0.9111]], "relaxed_in": "r²SCAN", "starting_structure": "a calculated one, made by putting other elements into a structure from the Materials Project or the Crystallography Open Database and relaxing it with the learned potential PET-OMat"}, "values": {"magnetic_order": "ferromagnetic", "kind_of_order_is_decided_in_this_method": true, "net_moment_μB_per_formula_unit": 3.0, "magnetisation_T": 0.36, "site_moments_μB": {"Co1": 0.84, "Co2": 0.88, "Al": -0.04}, "spin_polarisation_at_fermi_level_percent": 98, "whole_band_gap_of_the_insulating_spin_eV": 0.67, "list_of_orders": [{"order": "parallel spins", "energy_meV_per_magnetic_atom": 0}, {"order": "spins opposed in 1/3 of the Co1–Co2 pairs at 2.78 Å, 2/3 of the Co2–Co2 pairs at 2.81 Å and none at 2.85 Å", "energy_meV_per_magnetic_atom": 12.1}, {"order": "spins opposed in 2/3 of the Co1–Co2 pairs at 2.78 Å, 2/3 of the Co2–Co2 pairs at 2.81 Å and 1/3 at 2.85 Å (0.2 to 0.9 μB on Co)", "energy_meV_per_magnetic_atom": 16.5}, {"order": "spins opposed in all of the Co1–Co2 pairs at 2.78 Å, none of the Co2–Co2 pairs at 2.81 Å and all at 2.85 Å (0.5 to 1.0 μB on Co)", "energy_meV_per_magnetic_atom": 22}]}, "ground_state": {"method": "r²SCAN", "program": "dft", "energy_above_hull_meV_per_atom": 54}, "notes_on_the_results": {"notes": ["By their coarse meshes of k-points, the list's energies can be several meV off.", "This is the lowest state found from 11 collinear starts. The list's distances and energies, per Co, are from rougher runs with fewer k-points, on the structure relaxed from parallel spins. With the two compared states relaxed and with the full k-points, the best other state lies 8.8 meV per Co higher. The list leaves out further states, from +16.6 up.", "It is a half-metal, with its gap in the minority spin."]}}